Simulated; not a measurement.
{"formula": "SrRh2GaSn", "space_group": "P4/nmm", "property": "Mössbauer parameters", "of": {"nucleus": "119Sn"}, "method": {"name": "r²SCAN", "program": "dft", "known_error": "In our tests its isomer shifts missed 27 measured ones by 0.12 mm/s on average, and its splittings were typically a quarter off, and too large for tin(II)."}, "notes": ["The parameters are for atoms at rest. Velocities are for the γ ray of 23.87 keV. The splitting has the sign of eQVzz, for the excited level's tabulated quadrupole moment Q of −132 mb (Stone, IAEA, INDC(NDS)-0833, 2021).", "The isomer shift is against CaSnO₃ or SnO₂, from the density at the nucleus by a straight line that is fitted to the measured shifts of 27 sites. How well it ranks similar crystals hasn't been tested.", "Spin–orbit coupling is left out, which can move the gradients at and beside Sn. In our tests it moved some heavy elements' by next to nothing, and Bi's in Bi₂Se₃ by over half."], "structure": {"origin_choice": 2, "cell": {"a": 4.47, "c": 10.32}, "sites": [["Sr", "2c", 0.25, 0.25, 0.2534], ["Rh", "2a", 0.75, 0.25, 0], ["Rh", "2c", 0.25, 0.25, 0.6066], ["Ga", "2b", 0.75, 0.25, 0.5], ["Sn", "2c", 0.25, 0.25, 0.8652]], "relaxed_in": "r²SCAN", "starting_structure": "a calculated one from the Open Quantum Materials Database"}, "values": {"sites": {"Sn": {"isomer_shift_mm_per_s": 1.71, "quadrupole_splitting_mm_per_s": 0.44, "Vzz_1e21_V_per_m2": -5.33, "asymmetry": 0, "Vzz_axis": "along c (towards a neighbouring Rh)"}}}, "ground_state": {"method": "r²SCAN", "program": "dft", "energy_above_hull_meV_per_atom": 19, "magnetic_order": "none"}, "notes_on_the_results": {"notes": ["By Löwdin's projections, Sn's valence shell holds 1.29 s and 2.73 p electrons, of which the p orbital along the axis of Vzz holds 0.93 electrons, and the two across it 0.90 each on average. These counts move charge from anions to cations, so they compare only between sites with like neighbours, and to about 0.03 electron. In our tests an imbalance of under 0.2 electron followed the gradient poorly. In a few test crystals an s electron was worth about +3.6 mm/s of shift, and a p electron −0.4."]}, "run_times": {"this_property": ["r²SCAN single point with electric field gradients, 2 runs (10 atoms): 12 s (968 k-points) and 20 s (1,960 k-points) on 16 vCPUs (AMD EPYC).", "r²SCAN single point (10 atoms, 432 k-points): 33 s on 4 vCPUs (AMD EPYC).", "Together these used 11 vCPU-minutes."]}}